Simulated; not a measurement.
{"property": "XPS core-level shifts at a defect", "host": "wurtzite ZnO", "formula": "ZnO", "space_group": "P6_3mc", "defect": "Mg on a site of Zn", "symbol": "Mg_Zn(0)", "charge": 0, "series": ["Core-level shifts of the host's atoms around a guest on a site of Zn in wurtzite ZnO"], "method": "Every value is calculated by DFT, and not measured, in the plane-wave PAW program VASP 6.6.1. The cell has 140 sites, on a lattice from r²SCAN in our DFT code, with one mean-value k-point, a cutoff of 410 eV, a finer grid for the density than usual and the PAW files Mg_GW, O and Zn. The start is the lowest state of this charge in an earlier search of many sites, shapes and spins, in r²SCAN and HSE06. Its relaxation is in the meta-GGA r²SCAN, as a closed shell. That state's bonds, charges and core levels are used to choose at most three atoms, within 5.5 Å of the defect. On that structure, r²SCAN, the screened hybrid HSE06 and the GGA PBEsol give each one's binding energy as the difference of two total energies (ΔSCF), without and with a whole core hole. Its electron leaves the cell, the valence electrons relax, and the atoms and the other core electrons are held. The hole has no spin, and there is no spin–orbit coupling. Such an energy holds a constant of the PAW file, so only its shift is given, from a reference in the same supercell. Our own code aligns each cell with the perfect one by its far atoms' core levels, and takes out the potential of a charged defect's images, as Kumagai and Oba's point charges (Phys. Rev. B 89, 195205) in the crystal's calculated static permittivity. Bader charges are from critic2, with the smooth valence density summed in the whole density's basins, so they can differ from all-electron ones. The warm-ups start from neutral atoms' density, which in a charged cell draws a harmless warning from VASP's mixer (BRMIX).", "definitions": "A positive shift is to a higher binding energy. It's that between two peaks of one sample, with one Fermi level, in the limit of few defects. A defect that moves the Fermi level also moves all the peaks together, which isn't counted. A charged defect's own potential is counted, with no screening by free carriers or by a nearby defect of the other sign. The initial-state part is from the Kohn–Sham core level in the ground state, and the screening part is the rest, which is negative where the electrons screen the hole better than at the reference. The final state is the one that an SCF with a closed shell reached, and there are no satellites, widths or intensities. Few atoms lie beside a dilute defect, so a shift doesn't show that its peak could be seen. A small v is a vacancy.", "lab_check": "This method missed its lab check, whose mark was a mean miss of 25%. On 36 shifts of a host's atom with one or two known bonds changed, r²SCAN's mean miss was 0.63 eV, or 56% of the measured shifts' mean size (59% in HSE06 and 52% in PBEsol). Of the 34 that were measured at 0.3 eV or more, it gave 33 the right sign and 1 almost no shift, but it gave the smaller shift of Si–H in silicon the wrong sign. All are lines of O, C, Si, Ge or As, so no metal's line was checked, and none was measured at a lone defect in a bulk crystal. They are of the same bond at a surface, at an interface or in a film, where its strain, screening and charge differ. Our shift was too large in 13 of the 14 where our defect was charged (mostly O–H), and too small in 15 of the 22 where it was neutral. On 6 shifts between two forms of a guest, mostly in heavily doped or implanted samples, r²SCAN's mean miss was 2.55 eV (89%), with every sign right. Most of that miss is from two shifts in SiO₂ between forms of opposite charge, which it made about 2.5 times too large.", "known_error": "In our tests in r²SCAN, a cell about twice as large moved 35 shifts at 16 charged defects by a mean 0.02 eV (1.5% of their mean size) and at most 0.08, and 12 shifts at 6 neutral ones by a mean 0.04 eV (6%) and at most 0.15, at a deep defect in silicon. A cutoff of 600 eV with harder PAW files for the light elements moved 20 shifts by a mean 0.01 eV (0.7%). Like atoms' core levels in the perfect cells differ by up to 0.04 eV, and mostly by under 0.01, so a shift of under 0.1 eV means little. Searching 61 defects again, with three times the random moves, found a lower state at 7 of their 183 stable charges (4%).", "notes": ["Mg's own line isn't given, as this defect is the reference for Mg's other forms in this crystal."], "lines": [{"line": "O 1s", "atom": "O4", "which": "the O whose bonds the defect changes most, or one of several such, which is on or near a site of its own, 2.0 Å from the nearest part of the defect", "neighbours_in_r²SCAN": "1 Mg at 1.95 Å and 3 Zn at 1.97 to 1.98 Å", "Bader_charge_in_r²SCAN_e": -1.36, "against": "the line of O in the perfect crystal", "shift_eV": {"r²SCAN": -0.07, "HSE06": -0.07, "PBEsol": -0.1}, "agreement_between_methods": "The three methods agree that it's within 0.1 eV of zero. They span 0.03 eV.", "parts_in_r²SCAN_eV": {"initial_state": -0.26, "screening": 0.19}, "alignment_and_images_included_in_r²SCAN_eV": 0.01, "reference_sites_in_r²SCAN": [{"neighbours": "4 Zn at 1.97 to 1.98 Å", "Bader_charge_e": -1.27}]}, {"line": "Zn 2p", "atom": "Zn17", "which": "of the Zn at and around the defect, the one with the largest initial-state shift, which is on or near a site of its own, 3.2 Å from the nearest part of the defect", "neighbours_in_r²SCAN": "4 O at 1.97 to 1.98 Å", "Bader_charge_in_r²SCAN_e": 1.27, "against": "the line of Zn in the perfect crystal", "shift_eV": {"r²SCAN": 0.02, "HSE06": 0.01, "PBEsol": 0.02}, "agreement_between_methods": "The three methods agree that it's within 0.1 eV of zero. They span 0.01 eV.", "parts_in_r²SCAN_eV": {"initial_state": 0.01, "screening": 0.01}, "alignment_and_images_included_in_r²SCAN_eV": 0.01, "reference_sites_in_r²SCAN": [{"neighbours": "4 O at 1.97 to 1.98 Å", "Bader_charge_e": 1.27}]}], "structure_in_r²SCAN": {"shape": "One Mg lies on a 4-fold site of Zn, with 4 O at 1.95 to 1.96 Å.", "largest_force_eV_per_Å": 0.02, "triplet_above_the_closed_shell_at_this_structure_and_k_point_eV": 2.08, "nearest_and_most_shifted_atoms": {"columns": "atom, x, y and z (Å from the defect's middle), Bader charge (e), and initial-state shift (eV; O 1s and Zn 2p) from its own site in the perfect crystal, or for one of the defect's own atoms from its reference", "rows": ["Mg1 0.000 0.000 0.000 +1.66 –", "O2 1.607 -0.928 -0.612 -1.36 -0.26", "O3 0.000 1.856 -0.613 -1.36 -0.26", "O4 -1.607 -0.929 -0.613 -1.36 -0.26", "O5 0.000 0.001 1.963 -1.36 -0.25", "Zn6 1.624 -0.937 -2.591 +1.27 +0.00", "Zn7 -0.001 1.877 -2.593 +1.27 +0.00", "Zn8 -1.625 -0.939 -2.593 +1.27 +0.00", "Zn9 -1.612 -0.929 2.613 +1.27 +0.00", "Zn10 1.611 -0.929 2.615 +1.27 +0.00", "Zn11 -0.002 1.862 2.614 +1.27 +0.01", "O12 0.000 0.000 -3.211 -1.28 +0.00", "Zn13 -3.235 -0.006 0.006 +1.27 +0.01", "Zn14 1.613 2.804 0.003 +1.27 +0.01", "Zn15 -1.613 2.805 0.004 +1.27 +0.01", "Zn16 3.236 -0.006 0.005 +1.27 +0.01", "Zn17 1.623 -2.799 0.007 +1.27 +0.01", "O18 3.234 -0.001 1.986 -1.27 -0.01", "O19 -1.618 -2.800 1.987 -1.27 -0.01", "O20 0.000 1.867 4.592 -1.27 +0.01"]}, "primitive_cell_Å": ["3.2354 0.0000 0.0000", "-1.6177 2.8020 0.0000", "0.0000 0.0000 5.2115"], "supercell_matrix": [[2, 4, -1], [1, -3, -1], [-4, -3, -1]], "nearest_image_Å": 12.4}, "run_times": ["r²SCAN relaxation in VASP, with core levels and a triplet's single point (140 atoms): 430 s on 16 vCPUs (AMD EPYC).", "r²SCAN relaxation of the perfect cell in VASP, with core levels (140 atoms): 606 s on 16 vCPUs (AMD EPYC).", "r²SCAN single point in VASP, and its Bader charges in critic2, 2 runs (140 atoms): 383 to 525 s each on 16 vCPUs (AMD EPYC).", "r²SCAN single points without a core hole and with each, in VASP, from a semilocal warm-up, 3 runs (140 atoms): 648 to 1,068 s each on 16 vCPUs (AMD EPYC).", "HSE06 single point without a core hole, in VASP, from a semilocal warm-up, 2 runs (140 atoms): 999 to 1,164 s each on 16 vCPUs (Intel Xeon).", "HSE06 single point with a core hole, in VASP, from a semilocal warm-up, 4 runs (140 atoms): 1,057 to 1,996 s each on 16 vCPUs (AMD EPYC, Intel Xeon).", "PBEsol single points without a core hole and with each, in VASP, from a semilocal warm-up, 3 runs (140 atoms): 472 to 560 s each on 16 vCPUs (AMD EPYC).", "PBEsol single point without a core hole, in VASP, from a semilocal warm-up (140 atoms): 241 s on 16 vCPUs (AMD EPYC)."]}